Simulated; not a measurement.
{"series": "dissociative adsorption, as the crystal changes (reaction: Si₂Cl₆(g) → Si₂Cl₅* + Cl*; face: (001)-2×1; cover of the other sites: none; site: whichever two nearby dimer atoms give the lowest path)", "what_changes": "the crystal", "about": "These values are gathered from the members' own records, and the series may have further members that aren't given here. A pair of members is compared in the methods that have both. The methods disagree on it if two put it in opposite orders, each by more than any stated margin, and it's otherwise too close to tell if one is within that margin. Signs are counted likewise. A percentage is null where the mean size is within the margin. Agreement between methods doesn't show that they're right.", "quantities": [{"quantity": "the barrier from the lowest earlier minimum on the surface to the saddle, in eV"}, {"quantity": "the largest rise on the whole way from the reactants to the products, any desorption included, in eV"}, {"quantity": "the saddle's energy from the gas, in eV"}, {"quantity": "the adsorption energy, in eV", "methods_and_checks": ["Plane-wave PAW DFT on slabs in the DFT code, with no zero-point terms. A learned potential proposed the structures, r²SCAN+rVV10 converged them, and any other method is a single point on those. This sort of step missed our check against measurements. Against 3 measured activation energies of hydrides' and HCl's sticking on Si(001) and Ge(001), with zero-point terms added and the lowest of our mechanisms for each, r²SCAN+rVV10 was off by 0.33 eV on average (98% of their mean size), and too low in each. On the same structures the error was 0.26 eV (77%) in HSE06-D3(BJ), 0.21 eV (62%) in rev-vdW-DF2, 0.19 eV (57%) in RPBE. An apparent activation energy of sticking is only a rough measure of the saddle's energy from the gas. RPBE has no dispersion term, so can put a state that dispersion binds, as it does a large adsorbed molecule, far too high. The methods' agreement is therefore also counted without it."], "members": [{"member": "Ge, at whichever two nearby dimer atoms give the lowest path (bare Ge and bare Ge)", "r²SCAN+rVV10": -0.69, "HSE06-D3(BJ)": -1.01, "rev-vdW-DF2": -0.59, "RPBE": 0.75}, {"member": "Si, at whichever two nearby dimer atoms give the lowest path (bare Si and bare Si)", "note": "Its own record lists a doubt.", "r²SCAN+rVV10": -0.58, "HSE06-D3(BJ)": -0.95, "rev-vdW-DF2": -0.62, "RPBE": 0.52}], "agreement": {"margin": 0.03, "all methods but RPBE": {"on_each_member's_sign": {"agree": 2, "disagree": 0}, "on_each_pair's_order": {"agree": 0, "disagree": 0, "too_close_to_tell": 1}}, "all methods": {"on_each_member's_sign": {"agree": 0, "disagree": 2}, "on_each_pair's_order": {"agree": 0, "disagree": 1}}, "HSE06-D3(BJ) against r²SCAN+rVV10": {"on_each_member's_sign": {"agree": 2, "disagree": 0}, "on_each_pair's_order": {"agree": 1, "disagree": 0}, "mean_difference": -0.345, "mean_absolute_difference_as_percent_of_the_mean_size": 54.3, "mean_absolute_difference_in_changes_between_members_as_percent_of_their_mean_size": 45.5}, "rev-vdW-DF2 against r²SCAN+rVV10": {"on_each_member's_sign": {"agree": 2, "disagree": 0}, "on_each_pair's_order": {"agree": 0, "disagree": 0, "too_close_to_tell": 1}, "mean_difference": 0.03, "mean_absolute_difference_as_percent_of_the_mean_size": 11.0, "mean_absolute_difference_in_changes_between_members_as_percent_of_their_mean_size": 127.3}, "RPBE against r²SCAN+rVV10": {"on_each_member's_sign": {"agree": 0, "disagree": 2}, "on_each_pair's_order": {"agree": 0, "disagree": 1}, "mean_difference": 1.27, "mean_absolute_difference_as_percent_of_the_mean_size": 200.0, "mean_absolute_difference_in_changes_between_members_as_percent_of_their_mean_size": 309.1}}}, {"quantity": "the reaction energy, in eV", "methods_and_checks": ["Plane-wave PAW DFT on slabs in the DFT code, with no zero-point terms. A learned potential proposed the structures, r²SCAN+rVV10 converged them, and any other method is a single point on those. This sort of step missed our check against measurements. Against 3 measured activation energies of hydrides' and HCl's sticking on Si(001) and Ge(001), with zero-point terms added and the lowest of our mechanisms for each, r²SCAN+rVV10 was off by 0.33 eV on average (98% of their mean size), and too low in each. On the same structures the error was 0.26 eV (77%) in HSE06-D3(BJ), 0.21 eV (62%) in rev-vdW-DF2, 0.19 eV (57%) in RPBE. An apparent activation energy of sticking is only a rough measure of the saddle's energy from the gas. RPBE has no dispersion term, so can put a state that dispersion binds, as it does a large adsorbed molecule, far too high. The methods' agreement is therefore also counted without it."], "members": [{"member": "Ge, at whichever two nearby dimer atoms give the lowest path (bare Ge and bare Ge)", "r²SCAN+rVV10": -1.96, "HSE06-D3(BJ)": -2.29, "rev-vdW-DF2": -1.69, "RPBE": -0.6}, {"member": "Si, at whichever two nearby dimer atoms give the lowest path (bare Si and bare Si)", "note": "Its own record lists a doubt.", "r²SCAN+rVV10": -2.75, "HSE06-D3(BJ)": -3.09, "rev-vdW-DF2": -2.62, "RPBE": -1.43}], "agreement": {"margin": 0.03, "all methods but RPBE": {"on_each_member's_sign": {"agree": 2, "disagree": 0}, "on_each_pair's_order": {"agree": 1, "disagree": 0}}, "all methods": {"on_each_member's_sign": {"agree": 2, "disagree": 0}, "on_each_pair's_order": {"agree": 1, "disagree": 0}}, "HSE06-D3(BJ) against r²SCAN+rVV10": {"on_each_member's_sign": {"agree": 2, "disagree": 0}, "on_each_pair's_order": {"agree": 1, "disagree": 0}, "mean_difference": -0.335, "mean_absolute_difference_as_percent_of_the_mean_size": 14.2, "mean_absolute_difference_in_changes_between_members_as_percent_of_their_mean_size": 1.3}, "rev-vdW-DF2 against r²SCAN+rVV10": {"on_each_member's_sign": {"agree": 2, "disagree": 0}, "on_each_pair's_order": {"agree": 1, "disagree": 0}, "mean_difference": 0.2, "mean_absolute_difference_as_percent_of_the_mean_size": 8.5, "mean_absolute_difference_in_changes_between_members_as_percent_of_their_mean_size": 17.7}, "RPBE against r²SCAN+rVV10": {"on_each_member's_sign": {"agree": 2, "disagree": 0}, "on_each_pair's_order": {"agree": 1, "disagree": 0}, "mean_difference": 1.34, "mean_absolute_difference_as_percent_of_the_mean_size": 56.9, "mean_absolute_difference_in_changes_between_members_as_percent_of_their_mean_size": 5.1}}}]}